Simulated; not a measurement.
{"formula": "Ca3Bi2F", "space_group": "Pnma", "property": "orbital make-up of the electronic states", "method": {"name": "r²SCAN+rVV10, with Löwdin's projections of the states", "program": "our DFT code", "known_error": "In our tests on 61 crystals, our DFT code and VASP agreed within 0.05 eV on a centre and 1 point on a share nine times in ten, but another choice of orbitals often changes a share by 10 to 60% of itself, and typically moves a centre by 0.1 eV, or by 0.3 for an early metal's d and 0.7 for a metal's p."}, "notes": ["Our DFT code projects the states on free atoms' orbitals, made orthogonal by Löwdin's method, and our own script averages over energy, so counts and shares are approximate.", "A shell's centre is the mean energy of the middle 80% of its filled states, over all its element's atoms, and its marks are the means around their 10% and 90% points. Its count includes its share of the bonds, so a formally empty shell has one too.", "What a shell has below the lowest energy that is counted, as in the 2s bands of N, O and F, is left out, so its count can be short.", "Energies are from the Fermi level, and states are counted down to −12 eV, or −17 for Bi 6s. A shell may have gaps between its marks, so its centre is a mean and needn't be a level. Weight in a distant band can pull a mark far out, and the centre too.", "Densities of states are of both spins, and are converged to about 5%, except beside narrow peaks and in dips. Those at the Fermi level are averaged over about 0.1 eV, so beside a steep edge they take in its tail.", "The rest of the states lies in shells that aren't named, such as most elements' outer s, or in no orbital, as between the atoms. Most metals' empty p shells aren't projected on, so their neighbours' counts and shares take in part of that weight.", "The empty d shell of Ca is projected on for the shares, and not for the counts.", "The d shell of Ca is wide enough to take in part of the neighbours' states, so its weight at the Fermi level can be too high.", "These states are calculated without spin–orbit coupling, which would split Bi 6p."], "structure": {"cell": {"a": 9.31, "b": 3.998, "c": 17.852}, "sites": [["Ca", "4c", 0.0262, 0.25, 0.1042], ["Ca", "4c", 0.1235, 0.25, 0.5803], ["Ca", "4c", 0.3104, 0.25, 0.7711], ["Bi", "4c", 0.2477, 0.25, 0.9535], ["Bi", "4c", 0.43, 0.25, 0.2193], ["F", "4c", 0.3579, 0.25, 0.635]], "relaxed_in": "r²SCAN+rVV10", "starting_structure": "a calculated one from the Alexandria database"}, "values": {"filled_shells": {"Bi 6s": {"electrons_per_atom": 1.8, "centre_eV": -10.31, "lower_mark_eV": -10.7, "upper_mark_eV": -9.6}, "Bi 6p": {"electrons_per_atom": 4.7, "centre_eV": -1.65, "lower_mark_eV": -2.8, "upper_mark_eV": -0.7}, "F 2p": {"electrons_per_atom": 5.8, "centre_eV": -6.94, "lower_mark_eV": -7.1, "upper_mark_eV": -6.8}}, "states_at_the_fermi_level_per_eV_per_atom": 0.15, "mean_states_per_eV_per_atom_in_ranges_from_the_fermi_level": {"−1.5 to 0 eV": 0.57, "−0.3 to 0 eV": 0.15, "0 to 0.3 eV": 0.17, "0 to 1.5 eV": 0.11}, "shares_at_the_fermi_level_percent": {"Bi 6p": 70, "Ca 3d": 26, "Bi 6s": 1, "the rest": 3}, "states_at_the_fermi_level_per_eV_per_atom_of_its_element": {"Ca 3d": 0.075, "Bi 6s": 0.005, "Bi 6p": 0.31, "F 2p": 0.002}}, "ground_state": {"method": "r²SCAN+rVV10", "program": "our DFT code", "energy_above_hull_meV_per_atom": 36, "magnetic_order": "none"}, "notes_on_the_results": {"notes": ["Within 1.5 eV of the Fermi level the density of states, per eV and atom and averaged over about 0.1 eV, is highest (1.07) at −1.15 eV. It stays above half of that from −1.93 to −0.73 eV, which reaches beyond those 1.5 eV. Within 1.5 eV of the Fermi level it is lowest (0.019) at +1.40 eV.", "The remaining notes are on the crystal's structure and ground state.", "Spin–orbit coupling takes the ground state's density of states at the Fermi level from 0.15 to 0.18 per eV per atom."]}, "run_times": {"this_property": ["Our DFT code, r²SCAN+rVV10 single point with density of states, 2 runs (24 atoms, 108 k-points, 476-point k-mesh for the density of states): 3.1 to 3.4 min each on 16 vCPUs (Intel Xeon).", "Of these, the runs added for the analysis of the shells (methods run: r²SCAN+rVV10) used 54 vCPU-minutes.", "Of these, the runs added for the analysis of the Fermi level (methods run: r²SCAN+rVV10) used 49 vCPU-minutes.", "A calculation may also rest on runs that weren't added for it."]}}